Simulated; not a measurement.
{"material": "amorphous SiO₂/largely crystalline HfO₂ with an oxide layer of 75% Al and 25% Nb", "family": "dipole layers between amorphous silica and largely crystalline hafnia", "design": {"dopant": "Nb", "codopant": "Al", "share": 75}, "added_cations_1e14_per_cm2": {"Al": 5.44, "Nb": 1.81}, "method": "Learned potentials made this structure. NEP89 quenched the two films, and PET-MAD relaxed them, and then, with every mass set to 25 u, melted the middle of the stack at 5000 K, held it at 3200 K for 4.5 ps, cooled it to 1400 K in 9 ps and then to 100 K, and relaxed it. r²SCAN at 500 eV (PAW, Γ point, dipole correction) then relaxed it for up to 12 steps, towards 0.12 eV/Å. Atoms tagged 0 stayed where the potentials put them, and those tagged 2 moved as one body. The undoped stacks' and crystalline oxides' values were calculated beforehand in the DFT code, with the same PAW files. A threshold shift is the vacuum step of a blank, which is the same stack with a layer of HfO₂, less this stack's.", "check_against_measurements": "This method missed its check: for six elements, differences between mean shifts were 0.32 V off, where 0.25 was allowed and predicting no change gives 0.44. That supports a large change's direction, and not its size. The other quantities are unchecked. Measured with Al alone, in other stacks: +40 mV for each 10¹⁴/cm² (Suarez-Segovia et al., IEEE Electron Device Letters), and +0.12 V for 0.56 nm of its oxide (Zheng et al., IEEE Transactions on Electron Devices, 2022). No measured shift was compared for Nb.", "limits": "There is no silicon channel, gate metal or fixed charge, and the layer was put at the interface by hand. The potentials have no explicit long-range electrostatics. PET-MAD's energies favour large dipoles more than r²SCAN's do, so it probably exaggerates differences between layers. The slab's free faces can set its gap. The melt's height is fixed by an assumed volume for each oxide, which the added thickness mostly repeats.", "note": "This is one small glass. Its step scatters from glass to glass by 0.6 to 1.2 V, depending on the layer, so only the mean of many is a prediction. A state's shares are as the DFT code divides it among the atoms, and another division would give other shares.", "zero_of_the_shifts": "The blank only adds HfO₂ to HfO₂, which should shift nothing, yet its vacuum step lies 0.26 ± 0.05 V from that of the stack with no layer, for an unknown cause. So the zero of these shifts is unsure by about that much, and those from the blank were mostly more negative than the measured ones.", "threshold_shift_of_all_cells_V": {"mean": 0.291, "standard_error": 0.074, "cells": 128, "mean_from_the_stack_with_no_layer": 0.556}, "r2SCAN": {"vacuum_step_hafnia_less_silica_eV": -2.145, "slab_gap_eV": 3.277, "highest_filled_state_shares": {"O": 0.96, "Si": 0.04, "Hf": 0.0, "Al": 0.0, "Nb": 0.0}, "lowest_empty_state_shares": {"O": 0.33, "Si": 0.0, "Hf": 0.05, "Al": 0.01, "Nb": 0.6}, "threshold_shift_V": 0.449, "largest_force_left_eV_per_angstrom": 0.063, "dopants": {"Al": {"effective_coordination_number": 4.05, "oxygen_bond_angstrom": 1.784, "share_of_its_oxygens_on_Si": 0.26, "share_of_its_oxygens_on_Hf": 0.78}, "Nb": {"effective_coordination_number": 5.15, "oxygen_bond_angstrom": 1.954, "share_of_its_oxygens_on_Si": 0.09, "share_of_its_oxygens_on_Hf": 0.91}}, "Si_O_Si_bridges": 42, "oxygens_on_one_Si": 12, "O_O_bonds": 0}, "structure_from_the_learned_potentials": {"cell_angstrom": [10.5, 10.5, 29.0], "elements": "O O O O O Si Si O O O O O O O Si O O Si O O O Si Si Si Si O O Si O O O Si O Si O O O O O O O Si O O O Si O Si O O Si Si O O Si O Si O O Si Si O O O Si O Si O O Si O Si O O O O Hf Hf O Hf Hf O O O O O O O O Hf O O Hf Hf O Hf O Hf Hf O O O Hf O Hf Hf O Hf O Hf O O O O Hf O Hf Hf O Hf O Hf O Hf O O O O O O O O O O O O O O O Hf Hf Hf O O O O O Al O O Al O O O Nb Al O Al O O Al Nb Al O O O", "tags": "0001000011000001111000010111010011111001001001101011111011010011100111102112122122111112222121222111112112221121221212221112111222121122212121121111111111111111111111", "positions_angstrom": [[8.595, 2.858, 5.288], [7.49, 2.323, 7.598], [4.572, 2.184, 7.883], [1.754, 9.416, 15.368], [8.938, 7.068, 8.54], [7.246, 3.088, 6.189], [4.482, 1.883, 6.293], [7.182, 4.684, 6.472], [6.695, 3.932, 11.429], [3.189, 0.651, 9.614], [0.291, 10.341, 7.953], [3.583, 8.041, 5.836], [9.866, 8.601, 6.246], [5.073, 6.066, 6.4], [10.054, 2.414, 5.89], [9.189, 3.32, 12.056], [4.104, 3.82, 12.181], [3.937, 2.028, 9.403], [5.205, 2.156, 10.392], [5.875, 2.416, 5.609], [7.478, 7.368, 6.438], [3.532, 6.531, 6.44], [8.811, 2.454, 8.52], [0.842, 6.24, 15.487], [6.568, 6.095, 6.975], [8.657, 3.67, 9.518], [2.772, 8.86, 10.659], [3.026, 9.974, 14.513], [2.935, 6.519, 7.961], [3.455, 5.18, 10.043], [10.207, 0.818, 5.552], [3.209, 9.513, 6.424], [2.714, 2.894, 10.082], [10.121, 8.692, 11.762], [0.684, 9.343, 12.802], [3.434, 9.008, 13.301], [9.0, 1.138, 9.443], [2.65, 5.409, 5.626], [6.499, 6.269, 8.596], [5.775, 2.105, 13.039], [4.184, 0.282, 6.048], [2.167, 3.931, 6.168], [1.058, 5.914, 9.676], [8.343, 9.506, 8.065], [10.048, 2.59, 7.5], [7.74, 6.713, 9.602], [4.925, 7.014, 15.408], [9.527, 10.202, 8.962], [8.284, 5.73, 10.761], [0.786, 3.398, 5.464], [2.914, 4.097, 11.152], [3.355, 8.088, 11.968], [9.988, 9.381, 10.298], [5.185, 9.438, 9.77], [1.153, 6.126, 11.303], [2.064, 4.099, 7.802], [3.597, 9.63, 9.513], [2.392, 6.829, 12.093], [1.741, 9.798, 5.828], [8.239, 4.125, 11.012], [8.673, 8.107, 7.27], [3.147, 9.31, 8.026], [1.482, 4.572, 11.79], [8.769, 8.891, 12.636], [5.935, 8.72, 11.026], [3.262, 2.797, 5.763], [2.335, 5.307, 8.873], [7.246, 8.017, 10.423], [6.261, 9.74, 12.241], [5.449, 2.974, 11.765], [10.401, 7.08, 11.658], [0.245, 10.005, 6.362], [3.98, 2.761, 23.645], [2.731, 3.036, 19.321], [2.306, 2.707, 16.592], [1.538, 2.76, 23.706], [6.576, 2.497, 18.359], [2.688, 4.51, 23.28], [9.188, 8.009, 21.691], [7.503, 9.788, 13.747], [0.099, 6.259, 22.181], [9.228, 9.765, 23.642], [5.239, 6.436, 19.851], [0.113, 5.977, 19.976], [0.181, 4.867, 15.079], [6.023, 4.469, 18.326], [4.891, 1.335, 17.866], [9.228, 2.764, 23.644], [6.786, 2.762, 23.699], [2.686, 1.01, 23.279], [6.467, 1.012, 21.88], [4.648, 9.766, 19.929], [7.934, 4.511, 23.273], [3.819, 1.13, 19.573], [1.538, 9.758, 23.704], [0.101, 2.761, 22.175], [9.19, 1.018, 21.688], [9.117, 4.12, 16.016], [1.152, 2.466, 18.123], [10.415, 0.906, 17.353], [7.957, 2.803, 19.774], [10.151, 3.88, 17.807], [2.687, 8.008, 23.281], [9.83, 2.258, 15.186], [0.577, 9.731, 18.38], [5.349, 6.262, 22.171], [6.463, 4.512, 21.882], [7.934, 8.011, 23.273], [8.092, 0.814, 18.341], [3.845, 1.708, 15.975], [3.94, 1.012, 21.694], [2.778, 6.061, 19.509], [6.787, 6.262, 23.697], [3.98, 9.764, 23.651], [8.585, 7.735, 16.353], [3.938, 8.016, 21.694], [3.781, 7.951, 19.613], [7.937, 1.012, 23.271], [1.216, 1.011, 21.89], [0.102, 9.759, 22.175], [7.998, 5.87, 19.536], [9.266, 4.477, 19.627], [4.03, 7.963, 17.568], [5.35, 2.761, 22.172], [4.271, 10.037, 15.646], [7.724, 2.634, 16.657], [10.461, 2.546, 19.998], [1.214, 4.512, 21.894], [1.54, 6.259, 23.712], [3.983, 6.262, 23.648], [7.851, 1.294, 14.155], [6.788, 9.762, 23.699], [9.807, 8.409, 17.699], [10.163, 10.226, 19.976], [9.185, 4.518, 21.689], [3.936, 4.516, 21.691], [9.228, 6.261, 23.653], [7.02, 10.351, 16.152], [1.215, 8.006, 21.892], [5.66, 8.706, 16.315], [5.349, 9.763, 22.176], [4.111, 4.522, 19.373], [5.166, 2.707, 20.032], [6.465, 8.013, 21.882], [8.44, 5.845, 16.654], [7.868, 3.862, 14.356], [1.811, 8.317, 19.142], [1.234, 6.633, 18.87], [2.162, 0.602, 18.601], [2.33, 6.373, 14.865], [9.0, 2.647, 13.63], [10.321, 7.447, 15.054], [3.787, 4.969, 17.324], [6.797, 7.656, 17.633], [3.489, 6.473, 16.381], [6.611, 6.173, 18.65], [4.879, 7.638, 11.641], [0.292, 9.114, 14.481], [7.119, 8.19, 14.935], [5.291, 2.886, 15.6], [9.092, 1.275, 19.863], [8.664, 0.898, 16.372], [6.554, 2.67, 14.466], [9.347, 9.834, 15.23], [1.302, 6.424, 17.094], [2.952, 1.059, 14.284]]}, "structure_after_r2SCAN": {"cell_angstrom": [10.5, 10.5, 29.0], "elements": "O O O O O Si Si O O O O O O O Si O O Si O O O Si Si Si Si O O Si O O O Si O Si O O O O O O O Si O O O Si O Si O O Si Si O O Si O Si O O Si Si O O O Si O Si O O Si O Si O O O O Hf Hf O Hf Hf O O O O O O O O Hf O O Hf Hf O Hf O Hf Hf O O O Hf O Hf Hf O Hf O Hf O O O O Hf O Hf Hf O Hf O Hf O Hf O O O O O O O O O O O O O O O Hf Hf Hf O O O O O Al O O Al O O O Nb Al O Al O O Al Nb Al O O O", "tags": "0001000011000001111000010111010011111001001001101011111011010011100111102112122122111112222121222111112112221121221212221112111222121122212121121111111111111111111111", "positions_angstrom": [[8.595, 2.858, 5.288], [7.49, 2.323, 7.598], [4.572, 2.184, 7.883], [1.807, 9.508, 15.344], [8.938, 7.068, 8.54], [7.246, 3.088, 6.189], [4.482, 1.883, 6.293], [7.182, 4.684, 6.472], [6.713, 3.965, 11.426], [3.247, 0.633, 9.649], [0.291, 10.341, 7.953], [3.583, 8.041, 5.836], [9.866, 8.601, 6.246], [5.073, 6.066, 6.4], [10.054, 2.414, 5.89], [9.218, 3.332, 12.014], [4.136, 3.815, 12.177], [3.959, 2.02, 9.402], [5.243, 2.18, 10.364], [5.875, 2.416, 5.609], [7.478, 7.368, 6.438], [3.532, 6.531, 6.44], [8.811, 2.454, 8.52], [0.907, 6.318, 15.463], [6.568, 6.095, 6.975], [8.644, 3.687, 9.494], [2.81, 8.829, 10.649], [3.08, 10.038, 14.472], [2.935, 6.519, 7.961], [3.456, 5.165, 10.041], [10.207, 0.818, 5.552], [3.209, 9.513, 6.424], [2.734, 2.866, 10.102], [10.173, 8.704, 11.744], [0.741, 9.374, 12.769], [3.473, 9.028, 13.292], [8.994, 1.136, 9.447], [2.65, 5.409, 5.626], [6.499, 6.269, 8.596], [5.835, 2.092, 12.994], [4.184, 0.282, 6.048], [2.167, 3.931, 6.168], [1.072, 5.919, 9.696], [8.343, 9.506, 8.065], [10.048, 2.59, 7.5], [7.746, 6.71, 9.594], [5.022, 7.057, 15.357], [9.527, 10.202, 8.962], [8.314, 5.746, 10.759], [0.786, 3.398, 5.464], [2.934, 4.077, 11.155], [3.396, 8.086, 11.968], [10.015, 9.374, 10.281], [5.21, 9.398, 9.747], [1.193, 6.13, 11.319], [2.064, 4.099, 7.802], [3.625, 9.611, 9.502], [2.437, 6.826, 12.109], [1.741, 9.798, 5.828], [8.254, 4.143, 10.989], [8.673, 8.107, 7.27], [3.147, 9.31, 8.026], [1.517, 4.577, 11.807], [8.825, 8.934, 12.618], [5.965, 8.713, 11.012], [3.262, 2.797, 5.763], [2.335, 5.307, 8.873], [7.279, 8.014, 10.426], [6.303, 9.764, 12.202], [5.48, 2.985, 11.737], [10.447, 7.091, 11.686], [0.245, 10.005, 6.362], [4.057, 2.868, 23.583], [2.806, 3.135, 19.255], [2.36, 2.786, 16.521], [1.615, 2.867, 23.644], [6.658, 2.573, 18.325], [2.764, 4.616, 23.218], [9.264, 8.116, 21.629], [7.555, 9.856, 13.683], [0.176, 6.366, 22.119], [9.305, 9.871, 23.579], [5.33, 6.539, 19.794], [0.206, 6.068, 19.921], [0.23, 4.956, 15.032], [6.106, 4.556, 18.282], [4.948, 1.442, 17.796], [9.304, 2.871, 23.582], [6.863, 2.868, 23.636], [2.763, 1.116, 23.217], [6.544, 1.119, 21.818], [4.732, 9.871, 19.862], [8.01, 4.618, 23.21], [3.885, 1.23, 19.502], [1.615, 9.865, 23.642], [0.178, 2.868, 22.113], [9.267, 1.124, 21.626], [9.161, 4.217, 15.954], [1.223, 2.56, 18.059], [10.468, 0.994, 17.305], [8.041, 2.915, 19.735], [10.203, 3.955, 17.738], [2.764, 8.115, 23.219], [9.889, 2.335, 15.146], [0.646, 9.818, 18.324], [5.426, 6.369, 22.109], [6.54, 4.619, 21.819], [8.011, 8.117, 23.211], [8.155, 0.915, 18.321], [3.901, 1.794, 15.899], [4.016, 1.119, 21.632], [2.87, 6.164, 19.473], [6.864, 6.369, 23.635], [4.057, 9.871, 23.589], [8.639, 7.845, 16.313], [4.015, 8.122, 21.632], [3.871, 8.052, 19.544], [8.013, 1.119, 23.209], [1.292, 1.117, 21.828], [0.179, 9.866, 22.112], [8.09, 5.968, 19.446], [9.351, 4.582, 19.561], [4.095, 8.025, 17.495], [5.426, 2.868, 22.11], [4.333, 10.11, 15.596], [7.78, 2.72, 16.613], [10.549, 2.642, 19.941], [1.29, 4.619, 21.832], [1.617, 6.366, 23.65], [4.06, 6.369, 23.586], [7.896, 1.36, 14.16], [6.865, 9.869, 23.637], [9.863, 8.505, 17.663], [10.253, 10.324, 19.921], [9.262, 4.624, 21.627], [4.013, 4.622, 21.629], [9.305, 6.368, 23.59], [7.095, 10.404, 16.171], [1.292, 8.113, 21.83], [5.718, 8.774, 16.265], [5.426, 9.869, 22.113], [4.189, 4.613, 19.314], [5.244, 2.79, 19.979], [6.542, 8.119, 21.82], [8.506, 5.947, 16.579], [7.92, 3.919, 14.299], [1.902, 8.416, 19.081], [1.332, 6.731, 18.827], [2.222, 0.7, 18.544], [2.384, 6.451, 14.819], [9.054, 2.696, 13.596], [10.389, 7.532, 15.048], [3.853, 5.029, 17.28], [6.86, 7.743, 17.586], [3.576, 6.522, 16.302], [6.687, 6.257, 18.588], [4.924, 7.638, 11.664], [0.352, 9.181, 14.449], [7.173, 8.284, 14.887], [5.336, 2.982, 15.525], [9.176, 1.382, 19.807], [8.726, 0.981, 16.324], [6.596, 2.743, 14.394], [9.403, 9.911, 15.182], [1.38, 6.488, 17.061], [3.016, 1.119, 14.214]]}, "run_times": ["melt and quench of 2 cells with the learned potential PET-MAD, 64 runs (166 atoms): 2,433 to 7,485 s each on 4 vCPUs (AMD EPYC, Intel Xeon).", "r²SCAN relaxation, 128 runs (166 atoms): 93 to 1,123 s each on 16 vCPUs (AMD EPYC, Intel Xeon).", "HSE06 single point, 4 runs (166 atoms): 483 to 681 s each on 16 vCPUs (AMD EPYC)."]}